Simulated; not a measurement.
{"formula": "Sc3Fe2Co7", "space_group": "R-3m", "property": "orbital make-up of the electronic states", "method": {"name": "r²SCAN, with Löwdin's projections of the states", "program": "our DFT code", "known_error": "In our tests on 61 crystals, our DFT code and VASP agreed within 0.05 eV on a centre and 1 point on a share nine times in ten, but another choice of orbitals often changes a share by 10 to 60% of itself, and typically moves a centre by 0.1 eV, or by 0.3 for an early metal's d and 0.7 for a metal's p."}, "notes": ["Our DFT code projects the states on free atoms' orbitals, made orthogonal by Löwdin's method, and our own script averages over energy, so counts and shares are approximate.", "A shell's centre is the mean energy of the middle 80% of its filled states, over all its element's atoms, and its marks are the means around their 10% and 90% points. Its count includes its share of the bonds, so a formally empty shell has one too.", "Energies are from the Fermi level, and states are counted down to −12 eV, or −17 for Sc 3d. A shell may have gaps between its marks, so its centre is a mean and needn't be a level. Weight in a distant band can pull a mark far out, and the centre too.", "Densities of states are of both spins, and are converged to about 5%, except beside narrow peaks and in dips. Those at the Fermi level are averaged over about 0.1 eV, so beside a steep edge they take in its tail.", "The rest of the states lies in shells that aren't named, such as most elements' outer s, or in no orbital, as between the atoms. Most metals' empty p shells aren't projected on, so their neighbours' counts and shares take in part of that weight.", "The d shell of Sc is wide enough to take in part of the neighbours' states, so its weight in the filled states and at the Fermi level can be too high.", "The remaining notes are on the crystal's structure and ground state.", "r²SCAN puts the magnetic metals Cr, Fe and Co too low in energy beside many of their compounds, so one that has been made can seem unstable, most of all where that element is among its competing phases.", "r²SCAN can give a metal moments that are too large, or that the real one lacks, and can choose the wrong order."], "values": {"filled_shells": {"Sc 3d": {"electrons_per_atom": 1.9, "centre_eV": -2.28, "lower_mark_eV": -4.6, "upper_mark_eV": -0.5}, "Fe 3d": {"electrons_per_atom": 6.7, "centre_eV": -3.04, "lower_mark_eV": -4.8, "upper_mark_eV": -1.2}, "Co 3d": {"electrons_per_atom": 7.8, "centre_eV": -2.66, "lower_mark_eV": -4.4, "upper_mark_eV": -1.0}}, "states_at_the_fermi_level_per_eV_per_atom": 0.61, "mean_states_per_eV_per_atom_in_ranges_from_the_fermi_level": {"−1.5 to 0 eV": 0.85, "−0.3 to 0 eV": 0.73, "0 to 0.3 eV": 0.75, "0 to 1.5 eV": 1.06}, "shares_at_the_fermi_level_percent": {"Co 3d": 56, "Sc 3d": 17, "Fe 3d": 10, "the rest": 17}, "states_at_the_fermi_level_per_eV_per_atom_of_its_element": {"Sc 3d": 0.41, "Fe 3d": 0.37, "Co 3d": 0.59}}, "structure": {"cell": {"a": 4.923, "c": 23.162}, "sites": [["Sc", "3a", 0, 0, 0], ["Sc", "6c", 0, 0, 0.1426], ["Fe", "6c", 0, 0, 0.3337], ["Co", "3b", 0, 0, 0.5], ["Co", "18h", 0.1653, 0.8347, 0.2494]], "relaxed_in": "r²SCAN", "starting_structure": "a calculated one from the Alexandria database"}, "ground_state": {"method": "r²SCAN", "program": "our DFT code", "energy_above_hull_meV_per_atom": 42, "magnetic_order": "ferromagnetic"}, "notes_on_the_results": {"notes": ["Within 1.5 eV of the Fermi level the density of states, per eV and atom and averaged over about 0.1 eV, is highest (1.49) at −1.45 eV. Within 1.5 eV of the Fermi level it is lowest (0.49) at −0.80 eV."]}, "run_times": {"this_property": ["Our DFT code, r²SCAN single point with density of states (12 atoms, 9×9×9 k-mesh, 16×16×16 k-mesh for the density of states, spin-polarised): 1.8 min on 16 vCPUs (AMD EPYC)."]}}